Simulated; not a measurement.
{"material": "amorphous Ge₁₂Sn₁₁Te₃₉Se₃₈", "nominal_atomic_percent": {"Ge": 12.0, "Se": 38.0, "Sn": 11.0, "Te": 39.0}, "how_its_cells_were_made": "A learned potential (a NEP) cooled 6 melts of about 100 atoms (starting temperature 1200 K) at 0.7 K/ps, under 0.3 GPa, and another, PET-MAD, annealed them. VASP, in r²SCAN+rVV10 without spin, then relaxed each glass's atoms and volume at 0 K. The melts were cooled under a load, which was chosen to bring six trial glasses near their measured densities. So fast a quench leaves more disorder than a real glass has, and the composition may really crystallise or unmix.", "cell": "Number 1 of 6. One cell's values scatter about the glass's.", "atoms_in_the_cell": {"Ge": 12, "Se": 38, "Sn": 11, "Te": 39}, "structure": {"method": "A learned potential's quench, last relaxed in r²SCAN+rVV10 by our DFT code.", "cubic_cell_side_angstrom": 14.928, "positions_angstrom": {"Ge": [[4.82, 5.28, 0.55], [14.64, 6.59, 2.06], [7.8, 12.41, 4.09], [11.01, 6.08, 7.17], [13.11, 9.76, 1.64], [1.64, 6.14, 9.07], [11.6, 1.37, 3.83], [7.33, 5.79, 12.7], [5.65, 9.63, 3.57], [6.47, 11.81, 0.81], [10.86, 2.43, 5.99], [10.74, 12.9, 4.85]], "Se": [[9.39, 7.01, 12.65], [12.99, 11.71, 0.26], [6.14, 13.29, 2.64], [12.12, 4.51, 5.79], [5.53, 7.29, 3.97], [2.0, 12.15, 11.11], [10.12, 9.71, 9.54], [11.08, 11.5, 6.75], [1.26, 6.24, 3.86], [12.55, 7.89, 7.12], [0.27, 8.7, 1.13], [12.48, 6.58, 3.09], [2.41, 4.73, 10.88], [5.15, 4.75, 6.18], [6.97, 9.63, 1.59], [9.79, 11.56, 3.11], [10.12, 0.72, 2.12], [8.41, 12.6, 14.57], [5.57, 6.81, 11.45], [8.63, 4.47, 3.37], [14.78, 5.04, 0.25], [12.62, 14.15, 4.18], [14.37, 6.78, 9.7], [2.03, 2.47, 4.79], [7.11, 5.82, 0.14], [9.49, 7.94, 4.46], [6.71, 10.72, 5.41], [3.93, 4.08, 13.67], [3.33, 10.15, 3.26], [4.66, 4.15, 2.58], [10.85, 5.4, 9.43], [8.78, 14.12, 5.45], [1.48, 4.95, 7.1], [8.84, 6.78, 6.43], [6.06, 1.18, 4.36], [13.17, 10.55, 3.87], [13.4, 2.84, 3.27], [3.4, 7.19, 0.36]], "Sn": [[5.79, 2.39, 13.13], [2.26, 2.97, 2.17], [11.44, 9.38, 5.36], [3.92, 1.1, 5.75], [8.9, 2.84, 1.41], [9.37, 7.36, 10.12], [7.1, 3.39, 5.13], [8.53, 11.05, 11.14], [14.17, 3.75, 8.05], [13.0, 3.18, 0.75], [3.21, 7.6, 2.88]], "Te": [[7.11, 14.87, 9.83], [4.95, 9.61, 12.99], [6.79, 6.98, 9.17], [6.52, 12.91, 7.94], [5.77, 10.87, 10.66], [13.33, 3.68, 12.01], [0.56, 12.08, 0.05], [0.52, 12.79, 7.11], [12.67, 8.21, 12.88], [6.86, 1.22, 0.44], [11.23, 7.98, 1.37], [13.75, 0.55, 0.16], [13.17, 10.24, 10.96], [3.72, 12.77, 8.08], [3.19, 0.15, 1.21], [5.52, 3.87, 8.51], [3.17, 8.23, 9.34], [13.56, 12.8, 9.23], [12.02, 0.81, 7.65], [3.1, 9.01, 6.72], [0.22, 14.05, 11.14], [4.25, 11.88, 14.41], [0.81, 2.77, 10.72], [0.61, 10.07, 6.44], [4.33, 0.24, 12.11], [14.53, 1.3, 6.51], [2.06, 0.86, 13.58], [12.42, 1.1, 11.13], [0.72, 10.32, 12.31], [8.67, 2.76, 7.32], [9.18, 10.29, 13.76], [14.76, 6.51, 12.22], [7.79, 3.48, 11.56], [4.07, 1.41, 8.54], [10.63, 4.24, 14.66], [3.3, 13.3, 5.38], [11.64, 14.85, 13.5], [1.14, 13.76, 2.48], [9.49, 13.62, 10.57]]}}, "density": {"method": "The volume that VASP's r²SCAN+rVV10 gave after the learned potential's quench.", "known_error": "It was about 4% under the measured density in 32 chalcogenide glasses and films.", "g_per_cm3": 5.07}, "thermal_conductivity": {"method": "Calculated by the harmonic theory of Allen and Feldman, in r²SCAN+rVV10 without spin, by our plane-wave PAW DFT code. That relaxed the cell's atoms again at its volume, to 0.003 eV/Å, and found its force constants by perturbation theory, at 300 eV and Γ. They were interpolated to 4×4×4 wavevectors, with the long-ranged forces of the Born charges. A mode's diffusivity sums its couplings to the others by the heat flux, and we gave that sum's delta function a Gaussian's standard deviation of 0.31 meV, which is four spacings of the lower half of the modes. The modes have Bose–Einstein statistics, and the structure is frozen at every temperature. Anharmonicity, the long free paths of sound waves, any electrons' heat and a film's interfaces are left out.", "known_error": "It usually reads low, and it failed its check on changes. For about 35 chalcogenide glasses and films at room temperature, it gave a median of about 0.75 of the measured value, and 0.6 to 1.15 for eight in ten. Most bulk selenides read about 0.7, as did Ge₂Sb₂Te₅, the best-measured film, while one laboratory's films and two Te-rich glasses mostly read high. It followed the changes among bulk Ge–Ga–Se glasses, but among like tellurides it did worse than assuming none. Other temperatures are unchecked, and many such glasses soften or crystallise below 600 K.", "at_300_k_w_per_m_k": 0.122, "along_x_y_and_z_at_300_k_w_per_m_k": [0.105, 0.13, 0.13], "by_temperature_w_per_m_k": {"100 K": 0.115, "150 K": 0.119, "200 K": 0.121, "250 K": 0.121, "300 K": 0.122, "400 K": 0.122, "500 K": 0.123, "600 K": 0.123}}, "dielectric_response": {"method": "Perturbation theory in r²SCAN+rVV10 by our DFT code, on one shifted k-point, with the ions' part from the harmonic modes at Γ. One soft mode can dominate that part in a cell.", "known_error": "These weren't checked against measurements, and defect levels in a quenched cell's gap can inflate them. In 99 chalcogenide cells the electronic constant was a median 6% above that of a method in VASP, and the static one 9%. In this cell, the program warned that the k-points may be too few for this response.", "electronic_dielectric_constant": 10.2, "static_dielectric_constant": 16.3, "mean_born_charges_e": {"Ge": 2.45, "Se": -1.47, "Sn": 2.92, "Te": -0.15}}, "run_times": ["r²SCAN+rVV10 relaxation, perturbation theory with a field and Allen–Feldman sums in our DFT code (100 atoms): 2,891 s on 16 vCPUs (AMD EPYC)."]}